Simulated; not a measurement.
{"formula": "LiBeInBr4", "space_group": "P2_1/m", "property": "electric field gradients and quadrupole couplings", "method": {"name": "r²SCAN+rVV10", "program": "dft", "known_error": "In our tests on 74 crystals, 83 quadrupole couplings of various elements lay typically 10% from the measured ones, and within 25% four times in five, though small ones can be far off."}, "notes": ["The gradients are for atoms at rest. Vzz is the tensor's principal value of largest size. A coupling is the size of eQVzz/h, for the isotope's tabulated quadrupole moment Q (Stone, IAEA, INDC(NDS)-0833, 2021). A site's number counts its element's sites in the structure's order.", "Spin–orbit coupling is left out, which can move the gradients at and beside In. In our tests it moved some heavy elements' by next to nothing, and Bi's in Bi₂Se₃ by over half.", "The remaining notes are on the crystal's structure and ground state.", "The gap of a halide in r²SCAN+rVV10 is typically 25 to 35% too narrow, by our tests."], "caution": "Some of these results are doubtful; see the notes after them.", "structure": {"cell": {"a": 6.213, "b": 7.197, "c": 8.752, "beta": 107.89}, "sites": [["Li", "2e", 0.2233, 0.25, 0.3835], ["Be", "2e", 0.6923, 0.25, 0.3129], ["In", "2e", 0.2703, 0.25, 0.9196], ["Br", "2e", 0.8606, 0.25, 0.1246], ["Br", "2e", 0.9487, 0.25, 0.5462], ["Br", "4f", 0.468, 0.0083, 0.2788]], "relaxed_in": "r²SCAN+rVV10", "starting_structure": "a calculated one from the Alexandria database"}, "values": {"sites": {"Li": {"Vzz_1e21_V_per_m2": -0.097, "asymmetry": 0.18, "isotope": "7Li", "quadrupole_coupling_size_MHz": 0.094, "highest_NQR_line_MHz": 0.047}, "Be": {"Vzz_1e21_V_per_m2": 0.061, "asymmetry": 0.98, "isotope": "9Be", "quadrupole_coupling_size_MHz": 0.078, "highest_NQR_line_MHz": 0.044}, "In": {"Vzz_1e21_V_per_m2": -2.05, "asymmetry": 0.4, "isotope": "115In", "quadrupole_coupling_size_MHz": 38.2, "highest_NQR_line_MHz": 6.29}, "Br1": {"Vzz_1e21_V_per_m2": 15.6, "asymmetry": 0.27, "Vzz_axis": "towards a neighbouring Be", "isotope": "79Br", "quadrupole_coupling_size_MHz": 116, "highest_NQR_line_MHz": 58.8}, "Br2": {"Vzz_1e21_V_per_m2": 22.5, "asymmetry": 0.5, "Vzz_axis": "towards a neighbouring Be", "isotope": "79Br", "quadrupole_coupling_size_MHz": 168, "highest_NQR_line_MHz": 87.3}, "Br3": {"Vzz_1e21_V_per_m2": 13.2, "asymmetry": 0.7, "Vzz_axis": "towards a neighbouring Be", "isotope": "79Br", "quadrupole_coupling_size_MHz": 98.2, "highest_NQR_line_MHz": 53.0}}}, "ground_state": {"method": "r²SCAN+rVV10", "program": "dft", "energy_above_hull_meV_per_atom": 34, "magnetic_order": "none"}, "notes_on_the_results": {"notes": ["By Löwdin's projections, Br1's p orbital along the axis of Vzz holds 1.66 electrons, and the two across it 1.86 each on average; Br2's p orbital along the axis of Vzz holds 1.62 electrons, and the two across it 1.89 each on average; Br3's p orbital along the axis of Vzz holds 1.67 electrons, and the two across it 1.85 each on average. These counts move charge from anions to cations, so they compare only between sites with like neighbours, and to about 0.03 electron. In our tests such counts followed large changes of a gradient, but not always those of about 10%.", "Where the asymmetry is near 1, Vzz's sign and axis say little.", "The remaining notes are on the crystal's structure and ground state.", "The crystal's relaxation moved far from the starting structure."]}, "run_times": {"this_property": ["r²SCAN+rVV10 single point with electric field gradients (14 atoms, 120 k-points): 9 s on 16 vCPUs (Intel Xeon).", "r²SCAN+rVV10 single point (14 atoms, 120 k-points): 12 s on 16 vCPUs (Intel Xeon).", "Together these used 5.6 vCPU-minutes."]}}